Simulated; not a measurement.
{"formula": "Ni8Si2P", "space_group": "C2/m", "property": "orbital make-up of the electronic states", "method": {"name": "r²SCAN, with Löwdin's projections of the states", "program": "our DFT code", "known_error": "In our tests on 61 crystals, our DFT code and VASP agreed within 0.05 eV on a centre and 1 point on a share nine times in ten, but another choice of orbitals often changes a share by 10 to 60% of itself, and typically moves a centre by 0.1 eV, or by 0.3 for an early metal's d and 0.7 for a metal's p."}, "notes": ["Our DFT code projects the states on free atoms' orbitals, made orthogonal by Löwdin's method, and our own script averages over energy, so counts and shares are approximate.", "A shell's centre is the mean energy of the middle 80% of its filled states, over all its element's atoms, and its marks are the means around their 10% and 90% points. Its count includes its share of the bonds, so a formally empty shell has one too.", "Energies are from the Fermi level, and states are counted down to −12 eV, or −17 for Si 3p and P 3p. A shell may have gaps between its marks, so its centre is a mean and needn't be a level. Weight in a distant band can pull a mark far out, and the centre too.", "Densities of states are of both spins, and are converged to about 5%, except beside narrow peaks and in dips. Those at the Fermi level are averaged over about 0.1 eV, so beside a steep edge they take in its tail.", "The rest of the states lies in shells that aren't named, such as most elements' outer s, or in no orbital, as between the atoms. Most metals' empty p shells aren't projected on, so their neighbours' counts and shares take in part of that weight."], "structure": {"cell": {"a": 13.155, "b": 3.771, "c": 5.087, "beta": 109.39}, "sites": [["Ni", "4i", 0.1041, 0, 0.4307], ["Ni", "4i", 0.1572, 0, 0.948], ["Ni", "4i", 0.2986, 0, 0.7221], ["Ni", "4i", 0.4808, 0, 0.2289], ["Si", "4i", 0.32, 0, 0.304], ["P", "2a", 0, 0, 0]], "relaxed_in": "r²SCAN", "starting_structure": "a calculated one from the Alexandria database"}, "values": {"filled_shells": {"Ni 3d": {"electrons_per_atom": 8.9, "centre_eV": -2.17, "lower_mark_eV": -4.3, "upper_mark_eV": -0.7}, "Si 3p": {"electrons_per_atom": 3.2, "centre_eV": -4.89, "lower_mark_eV": -7.2, "upper_mark_eV": -1.9}, "P 3p": {"electrons_per_atom": 3.8, "centre_eV": -5.96, "lower_mark_eV": -7.4, "upper_mark_eV": -2.6}}, "states_at_the_fermi_level_per_eV_per_atom": 0.37, "mean_states_per_eV_per_atom_in_ranges_from_the_fermi_level": {"−1.5 to 0 eV": 1.54, "−0.3 to 0 eV": 0.48, "0 to 0.3 eV": 0.31, "0 to 1.5 eV": 0.35}, "shares_at_the_fermi_level_percent": {"Ni 3d": 76, "Si 3p": 10, "P 3p": 4, "the rest": 9}, "states_at_the_fermi_level_per_eV_per_atom_of_its_element": {"Ni 3d": 0.39, "Si 3p": 0.21, "P 3p": 0.18}}, "ground_state": {"method": "r²SCAN", "program": "our DFT code", "energy_above_hull_meV_per_atom": 40, "magnetic_order": "none"}, "notes_on_the_results": {"notes": ["Within 1.5 eV of the Fermi level the density of states, per eV and atom and averaged over about 0.1 eV, is highest (2.40) at −1.20 eV. Within 1.5 eV of the Fermi level it is lowest (0.30) at +0.15 eV."]}, "run_times": {"this_property": ["Our DFT code, r²SCAN single point with density of states (11 atoms, 800 k-points, 4,536-point k-mesh for the density of states): 72 s on 16 vCPUs (AMD EPYC)."]}}